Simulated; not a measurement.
{"formula": "NaNiF3", "space_group": "Cmcm", "property": "magnetic ordering temperature, exchange couplings and magnons", "method": {"name": "r²SCAN+U (U = 2.4 eV on Ni) fit to collinear orders' energies, with a classical Monte Carlo", "program": "The DFT code and UppASD 6.0.2", "known_error": "On oxides and fluorides with a U it was mostly too low, and came within a quarter of the measured ordering temperature for 7 of 9 in our first test but only 1 of 11 in a second, where it gave 0.1 to 2 times the measured one, and it was far too high for a ferromagnetic iodide."}, "notes": ["These values belong to the calculated collinear order, which may well not be the real one, and another order would have others.", "The couplings are from the energies of collinear orders, with the relaxed crystal held. 24 runs were made, in cells of up to 30 atoms. The k-meshes have 96 to 288 points.", "The model leaves out anisotropy, which can hold a collinear order against a small gain.", "The Curie–Weiss temperature is much rougher than an ordering temperature, and can have the wrong sign where couplings compete.", "A coupling's neighbours are the number of such pairs that an atom of its first site has, on average.", "With the same couplings, quantum spins S would have mean-field and Curie–Weiss temperatures (S + 1)/S times as large as these classical ones.", "With a U the couplings and magnons may still be too strong. Classical spins order too low, which can hide that in the temperature.", "The remaining notes are on the crystal's structure and ground state.", "The measured crystal that matches it was made under high pressure, and may be only metastable at normal pressure.", "A real form can lie above another if it is made at high pressure or temperature. DFT can also misrank two forms, as r²SCAN puts rutile above anatase, and hcp Co above bcc.", "In our tests on five chlorides and bromides, the gap in r²SCAN with a U was up to 1.5 eV too narrow. We have tested no fluoride, whose gap may be several eV too narrow.", "r²SCAN+U can choose the wrong magnetic order, or give one to a crystal that really has none."], "caution": "Some of these results are doubtful; see the notes after them.", "values": {"neel_temperature_K": 15, "mean_field_temperature_K": 39, "curie_weiss_temperature_K": -20, "model_keeps_the_order": false, "magnon_bandwidth_meV": null, "mean_spins_with_what_they_induce_μB": {"Ni": 2.0}, "chief_couplings": [{"pair": "Ni–Ni", "distance_Å": 3.01, "neighbours": 2, "spins": "parallel", "J_meV": 1.37}, {"pair": "Ni–Ni", "distance_Å": 3.68, "neighbours": 2, "spins": "opposed", "J_meV": -3.75}, {"pair": "Ni–Ni", "distance_Å": 4.75, "neighbours": 4, "spins": "opposed", "J_meV": -0.02}, {"pair": "Ni–Ni", "distance_Å": 5.21, "neighbours": 4, "spins": "parallel", "J_meV": 0.0}, {"pair": "Ni–Ni", "distance_Å": 6.01, "neighbours": 2, "spins": "parallel", "J_meV": -0.1}, {"pair": "Ni–Ni", "distance_Å": 6.37, "neighbours": 8, "spins": "opposed", "J_meV": -0.01}, {"pair": "Ni–Ni", "distance_Å": 6.72, "neighbours": 4, "spins": "parallel", "J_meV": -0.02}, {"pair": "Ni–Ni", "distance_Å": 7.05, "neighbours": 4, "spins": "opposed", "J_meV": 0.0}, {"pair": "Ni–Ni", "distance_Å": 7.35, "neighbours": 2, "spins": "parallel", "J_meV": 0.02}]}, "measured": ["The measured magnetic order is antiferromagnetic, at low temperature (quoted by Jakymiw et al., Physics and Chemistry of Minerals, 2017).", "The measured Néel temperature is 22 K (quoted by Jakymiw et al., Physics and Chemistry of Minerals, 2017).", "A real order can be non-collinear, or repeat over a longer distance than any of the few arrangements that are calculated.", "Measured on NaNiF3 (orthorhombic, Pnma): Curie-Weiss temperature -280 K."], "structure": {"cell": {"a": 3.007, "b": 9.968, "c": 7.353}, "sites": [["Na", "4c", 0, 0.2534, 0.25], ["Ni", "4a", 0, 0, 0], ["F", "4c", 0, 0.9233, 0.25], ["F", "8f", 0, 0.3707, 0.5586]], "relaxed_in": "r²SCAN+U (U = 2.4 eV on Ni)", "starting_structure": "a measured one from the Crystallography Open Database"}, "ground_state": {"method": "r²SCAN+U", "program": "dft", "energy_above_hull_meV_per_atom": 14, "magnetic_order": "antiferromagnetic"}, "notes_on_the_results": {"notes": ["They are fitted to E = −Σ J e·e over pairs of unit vectors, so a positive J favours parallel spins. There are 9 couplings, out to 7.4 Å, which take in those of longer bonds. The fit misses the energies by 0.00 meV per spin, where those energies span 10 meV per spin.", "All of one atom's couplings add up to: Ni +10.1 meV. In such a sum each counts as positive where it favours this order. In the model, parallel spins lie 7.6 meV per spin above this order, with the structure held.", "Cooled in UppASD, the model ends in another collinear order, 0.01 meV per spin below this order. That gain is 0.3% of the cooled state's energy. In that state the Ni–Ni pairs at 6.37 Å that are opposed in this order have a mean cosine of +1.00, and the Ni–Ni pairs at 6.72 Å that are parallel in this order have a mean cosine of −1.00.", "In a classical Monte Carlo (UppASD) the cooled state orders at 15 K, against 39 K in mean field. That state isn't the collinear order that was calculated, but is nearly level with it and has no net moment either, so its temperatures are taken for the crystal's. In one direction its order has next to no stiffness, since its layers or chains are hardly coupled or since couplings cancel, and a lone layer or chain of such spins never quite orders. So the Monte Carlo's figure is only an estimate: the temperature at which the order spreads across the finite sample that was simulated, or across one of its layers. Whether and where the real crystal orders would depend on its anisotropy and on quantum fluctuations, which are left out.", "The remaining notes are on the crystal's structure and ground state.", "The crystal lies 14 meV per atom above another structure of this formula, a measured one (COD 1546377) in space group Pnma."]}, "run_times": {"this_property": ["r²SCAN+U single point, 24 runs (spin-polarised): from 36 s (20 atoms, 144 k-points) to 6.1 min (30 atoms, 112 k-points) on 4 vCPUs (Intel Xeon), summing to 47 min.", "UppASD, classical Heisenberg Monte Carlo temperature scan with the model's ground state (2 spins and 32 couplings per cell, supercells of some thousands of spins): 60 s on 16 vCPUs (AMD EPYC).", "Together these used 3.4 vCPU-hours."]}}